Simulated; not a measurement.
{"formula": "Ti5InSb2", "space_group": "I4/mcm", "property": "Mössbauer parameters", "of": {"nucleus": "121Sb"}, "method": {"name": "r²SCAN", "program": "dft", "known_error": "In our tests its isomer shifts missed 16 measured ones by 0.5 mm/s on average, and its quadrupole couplings missed 83 measured ones of various elements, three of them Sb's, by 10% in the median."}, "notes": ["The parameters are for atoms at rest. Velocities are for the γ ray of 37.13 keV. The coupling is eQVzz, for the ground level's tabulated quadrupole moment Q of −543 mb (Stone, IAEA, INDC(NDS)-0833, 2021).", "The isomer shift is against InSb, from the density at the nucleus by a straight line that is fitted to the measured shifts of 16 sites. In our tests that line put InSb itself at +0.47 mm/s, and not at zero. How well it ranks similar crystals hasn't been tested.", "Spin–orbit coupling is left out, which can move the gradients at and beside In and Sb. In our tests it moved some heavy elements' by next to nothing, and Bi's in Bi₂Se₃ by over half."], "structure": {"cell": {"a": 10.531, "c": 5.373}, "sites": [["Ti", "4b", 0, 0.5, 0.25], ["Ti", "16k", 0.078, 0.2298, 0], ["In", "4a", 0, 0, 0.25], ["Sb", "8h", 0.1635, 0.6635, 0]], "relaxed_in": "r²SCAN", "starting_structure": "a calculated one from the Open Quantum Materials Database"}, "values": {"sites": {"Sb": {"isomer_shift_mm_per_s": 2.28, "quadrupole_coupling_mm_per_s": -5.71, "Vzz_1e21_V_per_m2": 13.0, "asymmetry": 0.55, "Vzz_axis": "along c"}}}, "ground_state": {"method": "r²SCAN", "program": "dft", "energy_above_hull_meV_per_atom": 0, "magnetic_order": "none"}, "notes_on_the_results": {"notes": ["By Löwdin's projections, Sb's valence shell holds 1.52 s and 3.86 p electrons, of which the p orbital along the axis of Vzz holds 1.25 electrons, and the two across it 1.30 each on average. These counts move charge from anions to cations, so they compare only between sites with like neighbours, and to about 0.03 electron. In our tests an imbalance of under 0.2 electron followed the gradient poorly. In a few test crystals an s electron was worth about −19 mm/s of shift, and a p electron +1."]}, "run_times": {"this_property": ["r²SCAN single point with electric field gradients (16 atoms, 648 k-points): 19 s on 16 vCPUs (AMD EPYC).", "r²SCAN single point with electric field gradients (16 atoms, 320 k-points): 31 s on 4 vCPUs (AMD EPYC).", "r²SCAN single point (16 atoms, 320 k-points): 50 s on 4 vCPUs (AMD EPYC).", "Together these used 10 vCPU-minutes."]}}